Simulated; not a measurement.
{"formula": "Cr2(PO4)(P2O7)", "space_group": "C2/c", "property": "lattice thermal conductivity", "of": {"temperature_K": 600}, "method": {"name": "the phonons' Boltzmann equation with three-phonon, four-phonon and isotope scattering but none by electrons or spins, and wave-like tunnelling between branches, on forces from r²SCAN+U", "program": "The DFT code, phono3py 4.13 and FourPhonon 1.3, with our own scripts for the force constants", "known_error": "In our test of r²SCAN near 300 K on 44 crystals that are bonded in three dimensions, it lay typically 13% above single crystals' measured values and 50% above polycrystals', and one in ten was off by a factor of 2. None of those was a metal or a magnet, or held hydrogen."}, "notes": ["The crystal is taken as perfectly ordered, and any mixing of its elements on one kind of site, as in a solid solution, would usually lower the conductivity, and greatly if their masses differ widely.", "The conductivity is a mean over directions, for the perfect lattice as it is at 0 K, whether or not that survives to this temperature.", "The force constants were fitted to the forces in 70 randomly displaced supercells, without the long-range forces of Born charges, which need a gap.", "The forces are those of the ferromagnetic state that was calculated, at 0 K. Heat that the spins carry is left out, and so is their scattering of phonons. That scattering would lower the lattice's part, above all where the spins are disordered.", "The strongest bonds set the cubic forces' share, which says little of a loosely held atom.", "The carriers' medians are weighted by the heat that each mode carries, and that of the free path needn't be the product of the other two. These medians follow whichever modes still carry the heat, so more scattering can raise them.", "Branches are counted from the lowest at each wavevector.", "The phonons' mesh has 150 wavevectors, and a listed mode's share of the heat is that of all its equivalent wavevectors together. The modes nearest Γ also stand for the longer waves that the mesh misses, so their shares, and those of the lowest frequencies, depend on the mesh. The four-phonon rates are sampled at random, so the lifetime and share of a mode that is scattered mostly that way can be far off.", "Tunnelling between branches is in the conductivity, and is left out of the shares of the heat and of the medians.", "An element's sites are numbered in the order in which the structure lists them.", "The heat capacity and the diffusivity too are the vibrations' alone.", "The supercells' electrons are smeared by 0.2 eV, which weakens any anomaly that comes from the Fermi surface.", "Wavevectors q are in the reciprocal axes of the conventional cell.", "The remaining notes are on the crystal's structure and ground state.", "In our tests on oxides, the gap in r²SCAN with a U missed measured ones by 0.5 eV on average, and was about as often too wide as too narrow.", "r²SCAN+U can choose the wrong magnetic order, or give one to a crystal that really has none."], "caution": "Some of these results are doubtful; see the notes after them.", "values": {"conductivity_W_per_m_K": 2.7, "conductivity_by_axis_W_per_m_K": {"a": 2.6, "b": 2.4, "c": 3.3}, "principal_conductivities_W_per_m_K": [2.4, 2.4, 3.3], "isotopically_pure_conductivity_W_per_m_K": 2.7, "conductivity_in_100_nm_grains_W_per_m_K": 2.2, "conductivity_by_axis_within_one_100_nm_grain_W_per_m_K": {"a": 2.0, "b": 2.0, "c": 2.7}, "frequency_below_which_heat_is_carried_in_100_nm_grains_cm-1": {"50%": 77, "90%": 256}, "percent_of_heat_by_the_lowest_three_branches_in_100_nm_grains": 58, "lattice_thermal_diffusivity_mm2_per_s": 0.9, "isochoric_heat_capacity_MJ_per_m3_K": 2.98, "heat_carriers": {"median_free_path_nm": 21, "median_speed_km_per_s": 3.9, "median_lifetime_ps": 4.8, "percent_of_heat_capacity_that_carries_half_the_heat": 0.36}, "frequency_below_which_heat_is_carried_cm-1": {"50%": 65, "90%": 214}, "percent_of_heat_by_frequency_cm-1": {"0 to 50": 33, "50 to 100": 40, "100 to 150": 11, "150 to 200": 5, "200 to 250": 3, "250 to 300": 2, "300 to 350": 2, "over 350": 3}, "percent_of_heat_by_branch": {"1": 22, "2": 34, "3": 10, "4": 9, "5": 2, "6": 3, "7 to 96": 20}, "modes_that_carry_the_most_heat": [{"branch": 2, "at": "q = (1/3, 0, 0)", "equivalent_wavevectors": 2, "frequency_cm-1": 45, "speed_km_per_s": 4.2, "lifetime_ps": 27, "percent_of_heat": 6.8}, {"branch": 1, "at": "q = (0, 0, 1/5)", "equivalent_wavevectors": 2, "frequency_cm-1": 36, "speed_km_per_s": 4.4, "lifetime_ps": 24, "percent_of_heat": 5.4}, {"branch": 2, "at": "q = (0, 0, 1/5)", "equivalent_wavevectors": 2, "frequency_cm-1": 44, "speed_km_per_s": 5.2, "lifetime_ps": 16, "percent_of_heat": 5.1}, {"branch": 2, "at": "q = (0, 1/5, 0)", "equivalent_wavevectors": 2, "frequency_cm-1": 42, "speed_km_per_s": 5.0, "lifetime_ps": 14, "percent_of_heat": 4.0}, {"branch": 4, "at": "q = (1/3, 0, −1/5)", "equivalent_wavevectors": 2, "frequency_cm-1": 72, "speed_km_per_s": 6.0, "lifetime_ps": 7.6, "percent_of_heat": 4.0}, {"branch": 2, "at": "q = (1/3, 1/5, 0)", "equivalent_wavevectors": 4, "frequency_cm-1": 61, "speed_km_per_s": 4.4, "lifetime_ps": 8.6, "percent_of_heat": 3.9}, {"branch": 1, "at": "q = (0, 1/5, 1/5)", "equivalent_wavevectors": 4, "frequency_cm-1": 43, "speed_km_per_s": 3.7, "lifetime_ps": 13, "percent_of_heat": 3.6}, {"branch": 3, "at": "q = (0, 0, 1/5)", "equivalent_wavevectors": 2, "frequency_cm-1": 54, "speed_km_per_s": 6.1, "lifetime_ps": 7.7, "percent_of_heat": 3.4}], "heat_capacity_weighted_anharmonic_linewidth_percent_of_frequency": 3.6, "cubic_forces_at_classical_thermal_displacements_percent_of_harmonic": 20, "four_phonon_percent_of_heat_carrying_phonons_scattering": 25, "tunnelling_percent_of_conductivity": 24}, "structure": {"cell": {"a": 11.436, "b": 8.37, "c": 8.713, "beta": 113.72}, "sites": [["Cr", "8f", 0.1259, 0.2392, 0.0391], ["P", "4e", 0, 0.0426, 0.25], ["P", "8f", 0.1097, 0.4364, 0.7099], ["O", "4e", 0, 0.4796, 0.25], ["O", "8f", 0.0446, 0.3232, 0.5652], ["O", "8f", 0.0769, 0.056, 0.9047], ["O", "8f", 0.0949, 0.1474, 0.2122], ["O", "8f", 0.1856, 0.4329, 0.1754], ["O", "8f", 0.1901, 0.3417, 0.8718]], "relaxed_in": "r²SCAN+U (U = 1 eV on Cr)", "starting_structure": "a calculated one from the Materials Project"}, "ground_state": {"method": "r²SCAN+U", "program": "dft", "energy_above_hull_meV_per_atom": 12, "magnetic_order": "ferromagnetic", "kind_of_order_is_decided_in_this_method": false}, "notes_on_the_results": {"notes": ["The direction of the lowest principal value lies along b.", "In r²SCAN+U the crystal has no gap, or one of under 0.1 eV. Heat that electrons carry, which is most of a good metal's, is left out, and so is their scattering of phonons. In our test, InAs, InSb and black phosphorus, whose calculated gaps are under 0.1 eV, came within 13% of their measured conductivities. Cu, TiC and θ-TaN came within 15% of the lattice's part in published calculations that have that scattering, but W was 4 times as high. Al was about 2 to 3.5 times as high as published even without it. TiN, HfN, TaC and NbC, which were checked for their high values, were 4 to 9 times as high as published lattice parts.", "The conductivity would be 41% higher without four-phonon scattering, and unchanged in the relaxation-time approximation.", "Our own correction for the longest sound waves, which phono3py's mesh samples poorly, gives 17% of the conductivity.", "The grains' walls are taken to scatter every phonon. The conductivity in grains includes 0.66 W/(m K) of tunnelling, which was calculated again with the walls' scattering added to the modes' widths. The values by axis within one grain include tunnelling.", "Tunnelling isn't calculated again for the mean values without four-phonon scattering and with one isotope of each element, but is held at 0.65 W/(m K).", "By the fitted force constants, the lowest optical mode at Γ is 57 cm⁻¹, with 92% of its kinetic energy on O (41% on O3 and 23% on O2); and the lowest mode of the waves that double the cell, at q = (1/2, 1/2, 0), is 73 cm⁻¹, with 85% of its kinetic energy on O (42% on O3 and 18% on O2) and 13% on P. A mode can be low because its atoms are heavy, so these shares needn't show which atom is held most loosely.", "A separate calculation of its harmonic spectrum, by frozen waves, found no imaginary mode at its own wavevectors.", "The remaining notes are on the crystal's structure and ground state.", "The magnetic order is undecided, since the lowest states are too close to rank with confidence."]}, "run_times": {"this_property": ["Drawing of randomly displaced supercells: 3 s on 4 vCPUs (AMD EPYC).", "r²SCAN+U single point, 74 runs (spin-polarised): from 82 s (96 atoms, 18 k-points) to 19 min (160 atoms, 24 k-points) on 16 vCPUs, summing to 5.8 h.", "phono3py and FourPhonon, phonon Boltzmann transport with three-phonon scattering and randomly sampled four-phonon processes, after a fit of force constants to given forces (32 atoms, 150 three-phonon q-points): 9.7 min on 16 vCPUs (AMD EPYC).", "Together these used 96 vCPU-hours."]}}